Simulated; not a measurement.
{"series": "Interstitial C at the 90° Shockley partial (single period) in diamond-cubic elements", "what_changes": "the host", "about": "These values are gathered from the members' own records, and the series may have further members that aren't given here. A pair of members is compared in the methods that have both. The methods disagree on it if two put it in opposite orders, each by more than any stated margin, and it's otherwise too close to tell if one is within that margin. Signs are counted likewise. A percentage is null where the mean size is within the margin. Agreement between methods doesn't show that they're right.", "quantities": [{"quantity": "the binding energy at the best place found, with the Fermi level at mid-gap unless a note says otherwise, in eV (positive for attraction)", "methods_and_checks": ["Plane-wave PAW DFT, on periodic arrays of dislocations 1 to 4 nm apart. r²SCAN relaxed the structures, and the other methods are single points. This kind of calculation missed its small check against measurements. In Si, r²SCAN binds neutral O 44% and neutral B 90% more strongly than measured, and neutral Au 53% more weakly, though measurements average over sites. A weaker check of sites, mostly against images of nitride alloys, passed with 9 of 10: in eight cases in GaN, AlN and diamond (four from one experiment) r²SCAN puts the solute on the observed side of the core, as its size alone would, and in GaN it picks the dislocation that gathers more Al, but not the one that gathers more Mg. Binding energies in other hosts, and the charge levels, are unchecked."], "members": [{"member": "Si", "r²SCAN": 2.16, "HSE06": 2.12, "dielectric-dependent r²SCAN hybrid": 2.22}, {"member": "Ge", "note": "Its charge is −1 at the core and 0 in the perfect crystal. Its record lists doubts.", "r²SCAN": 2.6, "HSE06": 2.59, "dielectric-dependent r²SCAN hybrid": 2.65}], "agreement": {"margin": 0.03, "all methods": {"on_each_member's_sign": {"agree": 2, "disagree": 0}, "on_each_pair's_order": {"agree": 1, "disagree": 0}}, "HSE06 against r²SCAN": {"on_each_member's_sign": {"agree": 2, "disagree": 0}, "on_each_pair's_order": {"agree": 1, "disagree": 0}, "mean_difference": -0.025, "mean_absolute_difference_as_percent_of_the_mean_size": 1.1, "mean_absolute_difference_in_changes_between_members_as_percent_of_their_mean_size": 6.8}, "dielectric-dependent r²SCAN hybrid against r²SCAN": {"on_each_member's_sign": {"agree": 2, "disagree": 0}, "on_each_pair's_order": {"agree": 1, "disagree": 0}, "mean_difference": 0.055, "mean_absolute_difference_as_percent_of_the_mean_size": 2.3, "mean_absolute_difference_in_changes_between_members_as_percent_of_their_mean_size": 2.3}}}]}